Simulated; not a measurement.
{"formula": "YNiZn2", "space_group": "Cmcm", "property": "Bader charges", "method": {"name": "r²SCAN, with Bader's analysis of the density", "program": "our DFT code", "known_error": "In our tests on over 100 crystals, our DFT code's and VASP's mean charges of an element differed by 0.01 e in the median, and by about 0.3 e at most, in perchlorates, where our DFT code's match a calculation with all the electrons."}, "notes": ["Sites are numbered by element in the order of the structure's list, and are given only where an element's atoms differ by 0.05 e or more.", "A Bader charge is not an oxidation state: in a salt it's usually smaller, and in an alloy it also counts how the atoms share the space.", "Our own script averages the atoms' charges, and gives any maximum of the density on a bond between two like atoms of a non-metal or metalloid to those atoms.", "Electrons between the atoms, as in an electride, count as an atom's unless the density has a maximum there."], "caution": "The crystal's structure or ground state is in some doubt; see the notes after the results.", "structure": {"cell": {"a": 3.768, "b": 18.362, "c": 4.03}, "sites": [["Y", "4c", 0, 0.1127, 0.25], ["Ni", "4c", 0, 0.3319, 0.25], ["Zn", "4c", 0, 0.4625, 0.25], ["Zn", "4c", 0, 0.7483, 0.25]], "relaxed_in": "r²SCAN", "starting_structure": "a calculated one from the Alexandria database"}, "values": {"mean_charges_e": {"Y": 1.7, "Ni": -0.91, "Zn": -0.39}, "charges_of_unlike_sites_e": {"Zn1": -0.64, "Zn2": -0.15}, "mean_basin_volumes_Å3": {"Y": 15.9, "Ni": 17.5, "Zn": 18.2}}, "ground_state": {"method": "r²SCAN", "program": "our DFT code", "energy_above_hull_meV_per_atom": 36, "magnetic_order": "none"}, "notes_on_the_results": {"notes": ["The remaining notes are on the crystal's structure and ground state.", "Another structure of this formula, one from OQMD in space group Cmcm too but with its atoms arranged differently, lies 32 meV per atom below the crystal."]}, "run_times": {"this_property": ["Our DFT code, r²SCAN single point with Bader charges (8 atoms, 640 k-points): 59 s on 4 vCPUs (Intel Xeon)."]}}